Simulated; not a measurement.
{"formula": "Sr2Sn", "space_group": "Fm-3m", "property": "orbital make-up of the electronic states", "method": {"name": "r²SCAN, with Löwdin's projections of the states", "program": "our DFT code", "known_error": "In our tests on 61 crystals, our DFT code and VASP agreed within 0.05 eV on a centre and 1 point on a share nine times in ten, but another choice of orbitals often changes a share by 10 to 60% of itself, and typically moves a centre by 0.1 eV, or by 0.3 for an early metal's d and 0.7 for a metal's p."}, "notes": ["Our DFT code projects the states on free atoms' orbitals, made orthogonal by Löwdin's method, and our own script averages over energy, so counts and shares are approximate.", "A shell's centre is the mean energy of the middle 80% of its filled states, over all its element's atoms, and its marks are the means around their 10% and 90% points. Its count includes its share of the bonds, so a formally empty shell has one too.", "Energies are from the valence-band top, and states are counted down to −17 eV. A shell may have gaps between its marks, so its centre is a mean and needn't be a level. Weight in a distant band can pull a mark far out, and the centre too.", "The shares of the highest filled and the lowest empty state are means over any states that are degenerate with them. Those within 0.3 eV can differ, since a flatter band nearby can outweigh that state.", "The rest of the states lies in shells that aren't named, such as most elements' outer s, or in no orbital, as between the atoms. Most metals' empty p shells aren't projected on, so their neighbours' counts and shares take in part of that weight.", "The empty d shell of Sr is projected on for the shares, and not for the counts.", "The d shell of Sr is wide enough to take in part of the neighbours' states, so its weight in the filled states can be too high.", "These states are calculated without spin–orbit coupling, which would split Sn 5p."], "values": {"filled_shells": {"Sn 5s": {"electrons_per_atom": 1.7, "centre_eV": -6.05, "lower_mark_eV": -6.3, "upper_mark_eV": -5.4}, "Sn 5p": {"electrons_per_atom": 4.6, "centre_eV": -0.56, "lower_mark_eV": -1.5, "upper_mark_eV": -0.1}}, "shares_within_0.3_eV_of_the_valence_band_top_percent": {"Sn 5p": 70, "Sr 4d": 27, "the rest": 4}, "shares_within_0.3_eV_of_the_conduction_band_bottom_percent": {"Sr 4d": 79, "Sn 5s": 4, "Sn 5p": 2, "the rest": 14}, "shares_of_the_highest_filled_state_percent": {"Sn 5p": 90, "Sr 4d": 5, "the rest": 5}, "shares_of_the_lowest_empty_state_percent": {"Sr 4d": 70, "Sn 5s": 9, "the rest": 21}}, "structure": {"cell": {"a": 8.009}, "sites": [["Sr", "8c", 0.25, 0.25, 0.25], ["Sn", "4a", 0, 0, 0]], "relaxed_in": "r²SCAN", "starting_structure": "a calculated one from the Alexandria database"}, "ground_state": {"method": "r²SCAN", "program": "our DFT code", "energy_above_hull_meV_per_atom": 16, "magnetic_order": "none"}, "notes_on_the_results": {"notes": ["The remaining notes are on the crystal's structure and ground state.", "The crystal lies 16 meV per atom above another structure of this formula, a measured one (COD 1528200) in space group Pnma.", "At its size, the gap in r²SCAN is typically 20 to 40% too narrow, by our tests, and can be under half the real one."]}, "run_times": {"this_property": ["Our DFT code, r²SCAN single point with density of states, 2 runs (3 atoms, 7×7×7 k-mesh, 12×12×12 k-mesh for the density of states): 7 to 10 s each on 4 vCPUs (AMD EPYC).", "Of these, the runs added for the analysis of the shells (methods run: r²SCAN) used 28 vCPU-seconds.", "Of these, the runs added for the analysis of the band edges (methods run: r²SCAN) used 40 vCPU-seconds.", "A calculation may also rest on runs that weren't added for it."]}}